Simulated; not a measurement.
{"formula": "NiPdGe2", "space_group": "P2_1/m", "property": "optical response and colour of a metal", "method": {"name": "r²SCAN", "program": "dft", "known_error": "In our tests on 21 metals, its reflectance near 633 nm missed the measured one by 4 percentage points in the median, but by 19 to 28 in copper, TiN and AuAl₂, and in an earlier test by 38 in VN."}, "notes": ["The spectrum is that of independent particles, without local fields or spin–orbit coupling. The free electrons' damping isn't calculated, but taken as 0.1 eV. The transitions between bands are smeared by 0.1 eV, and their lifetimes, which would smooth peaks and dips, are left out.", "A reflectance is a flat surface's at normal incidence, and the colour is that of its mirror reflection in daylight. They and ε are means over polarisations. The film is free-standing and has that mean ε, and the sunlight is AM1.5G. The sphere is far smaller than the wavelength, and a value for a range is a mean over photon energy.", "The lowest plasmon is taken as the first energy at which ε₁ rises through zero with an ε₂ under 2, or under 5 if that zero is sharp. The strongest peak of energy loss can lie far higher. Over 8 eV ε₁ often grazes zero, so the plasmon can be many eV wide, and another zero could have counted. Its energy hasn't been tested against measurement."], "values": {"unscreened_plasma_energy_of_free_electrons_eV": 4.99, "least_unscreened_plasma_energy_over_polarisations_eV": 4.6, "polarisation_of_plasmon_and_onset": "in the direction in which the crystal conducts best", "lowest_plasmon_eV": 18.21, "interband_onset_eV": null, "reflectance_percent": {"450 nm": 53, "550 nm": 55, "633 nm": 55, "650 nm": 55}, "permittivity_at_633_nm": {"ε1": 1.9, "ε2": 23}, "interband_ε2": {"0.5 eV": 48, "0.75 eV": 28, "1 eV": 24, "1.25 eV": 24, "1.5 eV": 24, "2 eV": 22, "3 eV": 16, "5 eV": 11}, "colour_CIELAB": {"L*": 79, "a*": 0, "b*": 2, "C*": 2}, "sunlight_absorbed_by_an_opaque_piece_percent": 42, "daylight_through_a_10_nm_film_percent": 21, "width_of_hyperbolic_range_eV": 0.0, "absorption_of_a_small_sphere_in_water_um2_per_um3": {"400 to 700 nm": 13, "700 to 1350 nm": 5.5}, "mean_interband_ε2_from_800_to_2500_nm": 27}, "structure": {"cell": {"a": 5.555, "b": 3.518, "c": 6.035, "beta": 90.27}, "sites": [["Ni", "2e", 0.006, 0.25, 0.3077], ["Pd", "2e", 0.5016, 0.25, 0.1954], ["Ge", "2e", 0.1706, 0.25, 0.9143], ["Ge", "2e", 0.7109, 0.25, 0.5803]], "relaxed_in": "r²SCAN", "starting_structure": "a calculated one from the Open Quantum Materials Database"}, "ground_state": {"method": "r²SCAN", "program": "dft", "energy_above_hull_meV_per_atom": 16, "magnetic_order": "none"}, "notes_on_the_results": {"notes": ["The free electrons' plasma energy is 4.99 eV (5.4 along b, 4.9 perpendicular to the bc plane and 4.6 along c). The plasmon is given for light polarised in the direction in which the crystal conducts best. With the transitions between bands, the lowest plasmon lies at 18.21 eV, where that polarisation's ε₁ rises through zero and ε₂, with the free electrons' part, is 0.73.", "For light polarised in the direction in which the crystal conducts best, the ε₂ of the transitions between bands is already over 1 at 0.3 eV, the lowest energy that is looked at, so no onset is given. A clear window, in which it stays under 1 just above the plasmon, is looked for only where the plasmon lies under 5 eV.", "At 633 nm, by axis, ε is −5.5 + 25i along b, 3.2 + 23i at 14° from c and 7.9 + 20i at 14° from a. Depending on the polarisation, the reflectance runs from 49 to 62%, a contrast of 13 points.", "The absorption of a small sphere of it in water has no strong, clear peak between 0.5 and 5 eV, but rises to 50 μm² per μm³ by 5 eV. The sphere's plasmon needs ε₁ near −3.5 and a small ε₂.", "From 1.07 eV to 3.99 eV, ε₁ is negative for one polarisation and positive for another. But to count as hyperbolic it has to be larger in size than ε₂ in both, and no such range is 0.05 eV wide. Within that stretch it comes nearest at 2.20 eV, where ε is −5.6 + 20i along b and 7.2 + 21i at 4° from a."]}, "run_times": {"this_property": ["r²SCAN single point with independent-particle optics (8 atoms, 480 k-points, 120-point k-mesh for the optics, 123 bands, k·p interpolation between the k-points): 2.2 min on 4 vCPUs (Intel Xeon)."]}}